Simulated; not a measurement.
{"formula": "Zn4SeS3", "space_group": "R3m", "property": "point defect", "of": {"defect": "F on Se's site"}, "method": {"name": "HSE06 supercell at one k-point, with the atoms held where r²SCAN left them after a search in PBEsol, and corrected for its size", "program": "VASP 6.6.1, with our DFT code for the band gap and the permittivities, and pydefect 0.10.1 for the correction", "known_error": "Twenty donors' levels were 0.13 eV from measured ones on average, but the eight deeper than 0.1 eV were 0.3 off and the worst 1.2."}, "notes": ["Only the nearest neighbours are listed, so longer bonds may be left out.", "The remaining notes are on the crystal's structure and ground state.", "The gap in r²SCAN is typically 20 to 30% too narrow, by our tests."], "caution": "Some of these results are doubtful; see the notes after them.", "structure": {"cell": {"a": 3.859, "c": 37.837}, "sites": [["Zn", "3a", 0, 0, 0], ["Zn", "3a", 0, 0, 0.2445], ["Zn", "3a", 0, 0, 0.4963], ["Zn", "3a", 0, 0, 0.748], ["Se", "3a", 0, 0, 0.3092], ["S", "3a", 0, 0, 0.0615], ["S", "3a", 0, 0, 0.558], ["S", "3a", 0, 0, 0.8097]], "relaxed_in": "r²SCAN", "starting_structure": "a calculated one from the Alexandria database"}, "values": {"host_band_gap_eV": 2.72, "stable_charges": null, "transition_levels": [{"charges": "+1/-1", "above_valence_band_eV": null, "below_conduction_band_eV": null}]}, "ground_state": {"method": "r²SCAN", "program": "our DFT code", "energy_above_hull_meV_per_atom": 10, "magnetic_order": "none"}, "notes_on_the_results": {"notes": ["Charges from +1 to −3 were calculated, in a supercell of 56 atoms whose images lie 10.2 Å apart. There, at one mean-value k-point, away from Γ, VASP relaxed 19 defect structures with PBEsol, and then, with r²SCAN, the best at each charge that the defect held. A relaxation stops, often at its first step in the second functional, once it is predicted to gain under 4 meV more in the first or 8 meV in the second, and that gain is counted. One that runs out of steps may have up to 50 meV left. The size correction (after Kumagai and Oba) uses a static permittivity of 8.8.", "VASP then ran HSE06 on two of the defect's structures and on the perfect cell, with the atoms held. Those are the states that were stable in r²SCAN or might become so, and the hybrid hasn't tested any other charge. The valence-band top is the perfect cell's highest level, moved by r²SCAN's step from its k-point to the true top, and the gap of 2.7 eV is HSE06's by our DFT code.", "As the Fermi level rises through the gap, the defect's charge seems to go from +1 to −1. (+1/−1) isn't settled: at a charge of 0, the search for a trapped electron found only one that has at most a quarter of its orbital on any one atom, and whose depth this method can't give. Such a carrier can still be a small polaron that one atom shares with its neighbours. By r²SCAN or r²SCAN+rVV10, with the self-interaction taken out, most that we examined had over two thirds of their orbital on seven atoms. Whatever that state's energy, the charges +1 and −1 cross 2.12 eV above the valence-band top and 0.60 eV below the conduction-band bottom, so the donor level is at least that deep. The charge of −1 may not be stable at all, since the state at a charge of 0 may lie lower.", "Counting from the valence-band top, the study from r²SCAN's energies, in the same gap, has (+1/−1) unsettled at 2.01 eV.", "At a charge of +1, it has 3 Zn at 2.15 Å, where Se had 4 Zn at 2.41 to 2.45 Å (of which 1 Zn is now 3.56 Å away), and lies 0.6 Å off the site. At a charge of −1, it has 2 Zn at 1.93 to 2.02 Å, where Se had 4 Zn at 2.41 to 2.45 Å (of which 2 Zn are now 2.78 Å away), and lies 1.2 Å off the site, and 2 Zn atoms have moved 0.7 Å towards the defect's site.", "HSE06 often makes so wide a gap too narrow, by a few tenths of an eV or, in the widest, by over 2 eV, so levels may lie further from one edge or both than is given, and one just inside the true gap may be missed."]}, "run_times": {"this_property": ["Our DFT code, r²SCAN single point (8 atoms, 100 k-points): 6 s on 4 vCPUs (AMD EPYC).", "Our DFT code, HSE06 single point (8 atoms, 100 k-points): 10 min on 16 vCPUs (AMD EPYC).", "Our DFT code, r²SCAN single point with band energies (8 atoms, 128 k-points, bands at 4 k-points): 7 s on 4 vCPUs (Intel Xeon 6975P-C).", "Our DFT code, r²SCAN DFPT Γ-point phonons, permittivity and Born charges with their ground state (8 atoms, 98 k-points, 392-point k-mesh for the density and further k-points of its own for the field's response): 34 s on 16 vCPUs (AMD EPYC).", "pydefect, finite-size charge corrections, 25 runs: 2 to 5 s each on 4 vCPUs, summing to 69 s.", "Its runs, timed or not, include those on the perfect crystal, and the semilocal search for the defect's structures."]}}